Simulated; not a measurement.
{"formula": "AgCuAs2O6", "space_group": "C2/c", "property": "lattice thermal conductivity", "of": {"temperature_K": 600}, "method": {"name": "the phonons' Boltzmann equation by relaxation times, with three-phonon and isotope scattering, and wave-like tunnelling between branches, on forces from r²SCAN", "program": "The DFT code and phono3py 4.13, with our own scripts for the force constants", "known_error": "In our tests near 300 K, some in PBEsol, crystals that were too anharmonic for this method or had imaginary modes came out at 0.3 to 4 times the measured value."}, "notes": ["The crystal is taken as perfectly ordered, and any mixing of its elements on one kind of site, as in a solid solution, would usually lower the conductivity, and greatly if their masses differ widely.", "Wavevectors q are in the reciprocal axes of the conventional cell.", "The remaining notes are on the crystal's structure and ground state.", "r²SCAN binds monovalent Cu in oxides too weakly against divalent Cu and the metal, by about 0.1 eV for each Cu atom in our test against measurement. So it makes Cu₂O unstable against CuO and Cu, though the real one is stable.", "r²SCAN puts Cu's and Ag's filled d levels too high, so such a compound's gap is typically 0.8 to 1.5 eV too narrow, and can close."], "caution": "Some of these results are doubtful; see the notes after them.", "structure": {"cell": {"a": 10.716, "b": 10.468, "c": 5.182, "beta": 106.85}, "sites": [["Ag", "4e", 0, 0.0991, 0.25], ["Cu", "4e", 0, 0.7402, 0.25], ["As", "8f", 0.2007, 0.4125, 0.2078], ["O", "8f", 0.1198, 0.2787, 0.0983], ["O", "8f", 0.1382, 0.0901, 0.6966], ["O", "8f", 0.1404, 0.4618, 0.4753]], "relaxed_in": "r²SCAN", "starting_structure": "a calculated one from the Alexandria database"}, "values": {"conductivity_W_per_m_K": null}, "ground_state": {"method": "r²SCAN", "program": "dft", "energy_above_hull_meV_per_atom": 97, "magnetic_order": "none"}, "notes_on_the_results": {"notes": ["The conductivity isn't settled, since the fitted force constants give imaginary phonons, among them one of 7i cm⁻¹ at q = (0, 1/2, 0) (in the Brillouin zone of C2/c), with 35% of its kinetic energy on As, 26% on Ag, 23% on O and 15% on Cu, which may be the fit's error or a real instability.", "With the imaginary modes simply left out, phono3py gives 0.81 W/(m K) at 600 K, as a mean over directions, with principal values from 0.59 to 1.2. That is by relaxation times and tunnelling, and without four-phonon scattering. It may be far off, and counts as no value. In our test in DFT, five real crystals with modes of up to 110i cm⁻¹ came out at 0.3 to 1.9 times their measured conductivities.", "In its harmonic spectrum, by frozen waves, a mode at Γ or on the zone's boundary is too soft, beside the calculation's noise, to be sure of its frequency or that it's real."]}, "run_times": {"this_property": ["Drawing of randomly displaced supercells: 3 s on 4 vCPUs (AMD EPYC).", "r²SCAN single point, 74 runs: from 22 s (60 atoms, 3×3×3 k-mesh) to 3.8 min (100 atoms, 36 k-points) on 16 vCPUs, summing to 98 min.", "r²SCAN DFPT permittivity and Born charges with their ground state (20 atoms, 144 k-points, 540-point k-mesh for the density and further k-points of its own for the field's response): 7.4 min on 16 vCPUs (Intel Xeon).", "phono3py, harmonic phonons, after a fit of force constants to given forces (20 atoms, 450 q-points): 2.4 min on 16 vCPUs (Intel Xeon).", "phono3py, phonon Boltzmann transport by relaxation times with three-phonon scattering, after a fit of force constants to given forces (20 atoms, 450 q-points): 6.3 min on 16 vCPUs (Intel Xeon).", "Together these used 30 vCPU-hours."]}}